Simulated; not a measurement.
{"material": "amorphous SiO₂/largely crystalline HfO₂ with an oxide layer of 50% P and 50% Y", "family": "dipole layers between amorphous silica and largely crystalline hafnia", "design": {"dopant": "P", "codopant": "Y", "share": 50}, "added_cations_1e14_per_cm2": {"P": 3.63, "Y": 3.63}, "method": "Learned potentials made this structure. NEP89 quenched the two films, and PET-MAD relaxed them, and then, with every mass set to 25 u, melted the middle of the stack at 5000 K, held it at 3200 K for 4.5 ps, cooled it to 1400 K in 9 ps and then to 100 K, and relaxed it. r²SCAN at 500 eV (PAW, Γ point, dipole correction) then relaxed it for up to 12 steps, towards 0.12 eV/Å. Atoms tagged 0 stayed where the potentials put them, and those tagged 2 moved as one body. A threshold shift is the vacuum step of a blank, which is the same stack with a layer of HfO₂, less this stack's. In trials with P alone, no chain of bonds joined the silica to the hafnia in 3 of 16 cells. The shift of such a cell is that of two separate faces with the oxide between them, and not of a bonded gate stack.", "check_against_measurements": "This method missed its check: for six elements, differences between mean shifts were 0.32 V off, where 0.25 was allowed and predicting no change gives 0.44. That supports a large change's direction, and not its size. The other quantities are unchecked. No measured shift was compared for P. Measured with Y alone, in other stacks: −0.14 V for 0.1 nm of its oxide, and −0.22 V for 0.7 nm (Zheng et al., IEEE Transactions on Electron Devices, 2022).", "limits": "There is no silicon channel, gate metal or fixed charge, and the layer was put at the interface by hand. The potentials have no explicit long-range electrostatics. PET-MAD's energies favour large dipoles more than r²SCAN's do, so it probably exaggerates differences between layers. The slab's free faces can set its gap.", "note": "This is one small glass. Its step scatters by about 0.8 V from glass to glass, so only the mean of many is a prediction. A state's shares are as the DFT code divides it among the atoms, and another division would give other shares.", "caution": "Some of these results are doubtful; see the notes after them.", "zero_of_the_shifts": "The blank only adds HfO₂ to HfO₂, which should shift nothing, yet its vacuum step lies 0.26 ± 0.05 V from that of the stack with no layer, for an unknown cause. So the zero of these shifts is unsure by about that much, and those from the blank were mostly more negative than the measured ones.", "threshold_shift_of_all_cells_V": {"mean": -0.352, "standard_error": 0.103, "cells": 126, "mean_from_the_stack_with_no_layer": -0.091}, "r2SCAN": {"vacuum_step_hafnia_less_silica_eV": 1.225, "slab_gap_eV": 2.942, "highest_filled_state_shares": {"O": 0.96, "Si": 0.0, "Hf": 0.03, "Y": 0.01, "P": 0.0}, "lowest_empty_state_shares": {"O": 0.68, "Si": 0.31, "Hf": 0.0, "Y": 0.0, "P": 0.0}, "threshold_shift_V": -2.251, "largest_force_left_eV_per_angstrom": 0.089, "dopants": {"P": {"effective_coordination_number": 3.98, "oxygen_bond_angstrom": 1.536, "share_of_its_oxygens_on_Si": 0.38, "share_of_its_oxygens_on_Hf": 0.19}, "Y": {"effective_coordination_number": 4.79, "oxygen_bond_angstrom": 2.226, "share_of_its_oxygens_on_Si": 0.16, "share_of_its_oxygens_on_Hf": 0.47}}, "Si_O_Si_bridges": 43, "oxygens_on_one_Si": 10, "O_O_bonds": 0}, "structure_from_the_learned_potentials": {"cell_angstrom": [10.5, 10.5, 30.0], "elements": "O Si O Si O O O O O O Si O Si O O O O Si O Si O O O Si O O Si O O O O Si Si Si O O Si O Si O O O O O O O Si Si Si O Si O Si Si O Si O O O O Si O Si Si O O O O O O Si O O Hf O O O O O O O Hf O O Hf O O Hf Hf Hf Hf O O O O O Hf O O O O O Hf O Hf Hf Hf O Hf O Hf Hf O O O Hf O Hf Hf O O O O Hf O O O O O O Hf O O Hf O O Hf O O Hf Hf O O O Y O P O Y O Y O O O P O O O P O O O O P Y O O O", "tags": "100011000101101101011011100110011111000111001110001001111000010000000100112112122211122211122211212112212121122112112112212212222112221121122211111111111111111111111111", "positions_angstrom": [[1.62, 2.415, 10.706], [8.499, 0.38, 6.566], [6.005, 5.307, 8.158], [9.253, 5.872, 7.101], [7.035, 2.417, 12.142], [6.987, 3.865, 10.05], [2.183, 1.842, 8.346], [8.112, 10.235, 8.009], [0.698, 2.908, 6.426], [6.478, 8.954, 9.535], [9.8, 2.844, 7.273], [9.39, 8.736, 10.233], [0.967, 1.6, 9.478], [5.594, 0.103, 7.539], [3.203, 3.653, 12.345], [8.512, 0.332, 11.526], [1.512, 9.627, 8.015], [5.508, 9.235, 12.911], [10.091, 1.973, 8.61], [9.138, 7.204, 9.92], [4.384, 4.143, 9.936], [7.318, 10.379, 5.554], [6.589, 0.994, 9.877], [4.122, 4.647, 11.457], [5.841, 0.161, 12.216], [7.854, 5.862, 6.268], [1.434, 7.113, 6.251], [10.393, 9.374, 12.585], [2.773, 8.264, 10.0], [1.994, 0.681, 5.986], [9.397, 4.352, 7.639], [0.076, 9.072, 14.208], [9.861, 9.97, 11.198], [1.632, 3.085, 12.183], [9.316, 8.39, 14.93], [5.131, 7.143, 10.349], [5.011, 2.874, 6.351], [5.503, 6.865, 6.05], [4.252, 7.87, 6.058], [4.098, 8.612, 12.283], [8.334, 4.724, 12.178], [0.451, 0.269, 10.301], [9.069, 6.907, 8.364], [4.816, 9.271, 5.342], [7.565, 6.825, 10.327], [3.302, 6.073, 11.555], [7.015, 3.952, 11.678], [2.5, 8.381, 8.407], [2.096, 2.129, 6.742], [8.59, 2.023, 6.543], [3.708, 7.57, 11.118], [5.71, 4.23, 5.77], [5.738, 3.947, 9.034], [9.857, 5.27, 12.11], [10.027, 6.261, 10.836], [7.026, 0.962, 11.462], [0.506, 4.214, 11.922], [1.685, 7.072, 7.871], [0.053, 6.23, 6.133], [9.991, 10.393, 6.26], [1.025, 9.971, 6.485], [5.612, 4.687, 12.177], [6.66, 10.376, 8.721], [6.28, 5.552, 6.557], [3.852, 8.416, 7.525], [5.303, 1.534, 5.469], [3.381, 3.003, 6.317], [5.571, 2.79, 7.895], [1.128, 8.597, 5.656], [1.304, 2.321, 13.514], [5.718, 0.02, 5.916], [2.946, 6.941, 5.566], [10.047, 3.408, 19.721], [9.266, 7.488, 16.778], [6.372, 9.311, 22.838], [4.292, 5.994, 16.052], [0.685, 8.439, 17.374], [6.369, 4.064, 22.839], [10.182, 8.498, 19.972], [8.122, 3.738, 24.65], [8.121, 8.99, 24.651], [4.619, 5.178, 23.133], [6.563, 5.299, 18.822], [2.449, 8.11, 19.392], [9.723, 1.63, 20.448], [9.87, 9.312, 22.834], [1.128, 1.296, 24.598], [8.12, 10.427, 23.124], [3.101, 6.442, 20.504], [3.003, 1.461, 20.366], [8.345, 4.199, 18.954], [9.873, 1.338, 22.643], [4.622, 1.296, 24.597], [2.868, 4.065, 22.84], [7.739, 2.536, 19.997], [9.313, 6.126, 18.527], [4.622, 10.426, 23.125], [4.53, 0.047, 20.99], [1.118, 3.736, 24.658], [2.937, 0.056, 18.908], [6.364, 7.929, 18.978], [6.371, 6.588, 22.648], [2.87, 7.842, 24.229], [8.166, 5.265, 20.926], [2.87, 2.589, 24.225], [5.66, 6.53, 17.444], [9.871, 2.592, 24.226], [4.61, 8.516, 17.295], [1.002, 9.619, 18.954], [1.116, 8.989, 24.652], [1.12, 5.177, 23.132], [9.795, 6.599, 20.494], [6.278, 10.421, 19.035], [2.873, 1.342, 22.637], [8.126, 0.203, 21.023], [4.508, 9.119, 19.318], [4.616, 3.736, 24.653], [6.332, 6.522, 20.518], [8.13, 9.292, 19.525], [9.874, 4.061, 22.838], [8.113, 1.299, 24.595], [1.147, 5.794, 20.931], [1.127, 6.549, 24.601], [1.119, 10.428, 23.124], [8.431, 9.131, 17.546], [2.875, 6.592, 22.645], [2.869, 9.316, 22.843], [9.87, 6.588, 22.648], [8.122, 6.548, 24.603], [4.634, 7.837, 20.848], [6.213, 1.38, 20.496], [6.369, 1.339, 22.639], [4.622, 8.986, 24.651], [6.371, 7.84, 24.23], [4.016, 6.25, 18.704], [4.676, 5.301, 21.094], [9.871, 7.844, 24.227], [1.096, 0.55, 20.875], [8.004, 7.769, 20.83], [6.368, 2.591, 24.223], [8.122, 5.178, 23.13], [4.621, 6.545, 24.607], [10.166, 6.038, 13.502], [9.815, 0.366, 18.933], [4.027, 4.199, 15.056], [1.264, 7.828, 14.174], [0.88, 6.328, 14.466], [7.849, 3.345, 17.175], [2.466, 6.96, 17.266], [6.107, 3.451, 15.33], [6.486, 9.539, 16.476], [5.715, 9.179, 14.438], [2.06, 5.42, 14.284], [6.777, 1.204, 16.27], [6.468, 7.835, 10.574], [7.281, 7.106, 16.414], [3.135, 3.239, 16.702], [2.212, 2.779, 19.037], [7.273, 2.616, 15.915], [0.724, 2.827, 17.007], [4.687, 2.519, 20.247], [1.759, 4.978, 17.892], [0.325, 6.239, 15.88], [1.946, 3.477, 17.683], [0.047, 1.892, 15.209], [0.558, 10.376, 14.948], [6.628, 8.284, 12.022], [8.465, 2.483, 14.935]]}, "structure_after_r2SCAN": {"cell_angstrom": [10.5, 10.5, 30.0], "elements": "O Si O Si O O O O O O Si O Si O O O O Si O Si O O O Si O O Si O O O O Si Si Si O O Si O Si O O O O O O O Si Si Si O Si O Si Si O Si O O O O Si O Si Si O O O O O O Si O O Hf O O O O O O O Hf O O Hf O O Hf Hf Hf Hf O O O O O Hf O O O O O Hf O Hf Hf Hf O Hf O Hf Hf O O O Hf O Hf Hf O O O O Hf O O O O O O Hf O O Hf O O Hf O O Hf Hf O O O Y O P O Y O Y O O O P O O O P O O O O P Y O O O", "tags": "100011000101101101011011100110011111000111001110001001111000010000000100112112122211122211122211212112212121122112112112212212222112221121122211111111111111111111111111", "positions_angstrom": [[1.631, 2.345, 10.714], [8.499, 0.38, 6.566], [6.005, 5.307, 8.158], [9.253, 5.872, 7.101], [6.958, 2.402, 12.127], [6.981, 3.839, 10.036], [2.183, 1.842, 8.346], [8.112, 10.235, 8.009], [0.698, 2.908, 6.426], [6.452, 8.944, 9.495], [9.8, 2.844, 7.273], [9.302, 8.739, 10.214], [0.962, 1.577, 9.48], [5.594, 0.103, 7.539], [3.172, 3.634, 12.301], [8.499, 0.342, 11.52], [1.512, 9.627, 8.015], [5.458, 9.22, 12.877], [10.091, 1.973, 8.61], [9.085, 7.202, 9.922], [4.361, 4.131, 9.896], [7.318, 10.379, 5.554], [6.591, 0.995, 9.86], [4.09, 4.63, 11.424], [5.8, 0.129, 12.149], [7.854, 5.862, 6.268], [1.434, 7.113, 6.251], [10.431, 9.34, 12.503], [2.733, 8.267, 9.991], [1.994, 0.681, 5.986], [9.397, 4.352, 7.639], [0.051, 9.044, 14.142], [9.83, 9.959, 11.171], [1.594, 3.076, 12.167], [9.258, 8.346, 14.759], [5.076, 7.149, 10.282], [5.011, 2.874, 6.351], [5.503, 6.865, 6.05], [4.252, 7.87, 6.058], [4.057, 8.593, 12.242], [8.308, 4.69, 12.135], [0.41, 0.237, 10.242], [9.069, 6.907, 8.364], [4.816, 9.271, 5.342], [7.507, 6.807, 10.281], [3.263, 6.048, 11.495], [6.976, 3.934, 11.672], [2.5, 8.381, 8.407], [2.096, 2.129, 6.742], [8.59, 2.023, 6.543], [3.668, 7.549, 11.097], [5.71, 4.23, 5.77], [5.738, 3.947, 9.034], [9.825, 5.233, 12.054], [9.986, 6.238, 10.787], [7.001, 0.949, 11.459], [0.465, 4.176, 11.802], [1.685, 7.072, 7.871], [0.053, 6.23, 6.133], [9.991, 10.393, 6.26], [1.025, 9.971, 6.485], [5.583, 4.704, 12.111], [6.66, 10.376, 8.721], [6.28, 5.552, 6.557], [3.852, 8.416, 7.525], [5.303, 1.534, 5.469], [3.381, 3.003, 6.317], [5.571, 2.79, 7.895], [1.128, 8.597, 5.656], [1.252, 2.35, 13.509], [5.718, 0.02, 5.916], [2.946, 6.941, 5.566], [9.824, 3.399, 19.525], [9.104, 7.472, 16.63], [6.141, 9.302, 22.619], [4.13, 5.961, 15.88], [0.508, 8.455, 17.189], [6.138, 4.055, 22.62], [9.944, 8.47, 19.758], [7.891, 3.729, 24.431], [7.891, 8.98, 24.432], [4.389, 5.169, 22.914], [6.374, 5.31, 18.589], [2.226, 8.1, 19.223], [9.496, 1.621, 20.241], [9.64, 9.303, 22.616], [0.897, 1.287, 24.379], [7.889, 10.418, 22.906], [2.87, 6.406, 20.302], [2.788, 1.436, 20.193], [8.131, 4.186, 18.761], [9.643, 1.328, 22.425], [4.391, 1.287, 24.378], [2.637, 4.056, 22.621], [7.509, 2.514, 19.75], [9.126, 6.105, 18.315], [4.391, 10.417, 22.907], [4.318, 0.021, 20.766], [0.888, 3.727, 24.439], [2.706, 0.047, 18.712], [6.159, 7.956, 18.77], [6.14, 6.579, 22.429], [2.639, 7.833, 24.01], [7.941, 5.242, 20.695], [2.639, 2.58, 24.006], [5.506, 6.554, 17.238], [9.64, 2.582, 24.007], [4.369, 8.527, 17.089], [0.786, 9.625, 18.793], [0.885, 8.98, 24.433], [0.89, 5.167, 22.913], [9.576, 6.576, 20.303], [6.054, 10.422, 18.779], [2.642, 1.333, 22.418], [7.899, 0.189, 20.795], [4.262, 9.081, 19.144], [4.386, 3.727, 24.434], [6.087, 6.508, 20.307], [7.921, 9.248, 19.36], [9.643, 4.052, 22.62], [7.883, 1.29, 24.376], [0.916, 5.773, 20.731], [0.896, 6.539, 24.382], [0.889, 10.419, 22.905], [8.262, 9.11, 17.381], [2.644, 6.583, 22.426], [2.638, 9.307, 22.624], [9.639, 6.579, 22.429], [7.892, 6.539, 24.384], [4.417, 7.821, 20.678], [5.991, 1.357, 20.274], [6.138, 1.329, 22.42], [4.391, 8.976, 24.432], [6.141, 7.831, 24.011], [3.905, 6.366, 18.534], [4.447, 5.274, 20.861], [9.64, 7.835, 24.008], [0.868, 0.497, 20.666], [7.778, 7.738, 20.644], [6.138, 2.582, 24.004], [7.892, 5.169, 22.911], [4.39, 6.536, 24.388], [10.103, 6.024, 13.42], [9.632, 0.385, 18.707], [3.876, 4.135, 14.978], [1.237, 7.792, 14.118], [0.814, 6.298, 14.391], [7.685, 3.364, 16.941], [2.346, 7.047, 17.093], [5.985, 3.429, 15.06], [6.292, 9.605, 16.464], [5.644, 9.166, 14.396], [1.956, 5.362, 14.145], [6.643, 1.218, 16.052], [6.418, 7.823, 10.537], [7.141, 7.11, 16.224], [2.973, 3.248, 16.645], [1.947, 2.779, 18.922], [7.143, 2.617, 15.692], [0.538, 3.014, 16.852], [4.464, 2.482, 20.004], [1.69, 5.05, 17.872], [0.253, 6.198, 15.791], [1.778, 3.551, 17.602], [-0.075, 1.886, 15.168], [0.498, 10.376, 14.858], [6.575, 8.26, 11.981], [8.363, 2.472, 14.741]]}, "notes_on_the_results": {"known_limit": "The melt's height was fixed by an assumed volume for each oxide, mostly near its crystal's, so the added thickness largely repeats that input, and says little about which volumes suit a glass. Also, the blank's own HfO₂ opens about two Si–O–Si bridges a cell, and leaves about four more oxygens on one Si, so a gain in bridges against the blank needn't mean that a layer makes any. "}, "run_times": ["melt and quench of 2 cells with the learned potential PET-MAD, 64 runs (168 atoms): 2,067 to 4,628 s each on 4 vCPUs (AMD EPYC, Intel Xeon).", "r²SCAN relaxation, 128 runs (168 atoms): 126 to 1,154 s each on 16 vCPUs (AMD EPYC, Intel Xeon).", "HSE06 single point, 4 runs (168 atoms): 426 to 1,003 s each on 16 vCPUs (AMD EPYC, Intel Xeon)."]}